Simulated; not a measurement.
{"formula": "La4RuZn2", "space_group": "C2/m", "property": "Bader charges", "method": {"name": "r²SCAN, with Bader's analysis of the density", "program": "our DFT code", "known_error": "In our tests on over 100 crystals, our DFT code's and VASP's mean charges of an element differed by 0.01 e in the median, and by about 0.3 e at most, in perchlorates, where our DFT code's match a calculation with all the electrons."}, "notes": ["A Bader charge is not an oxidation state: in a salt it's usually smaller, and in an alloy it also counts how the atoms share the space.", "Our own script averages the atoms' charges, and gives any maximum of the density on a bond between two like atoms of a non-metal or metalloid to those atoms.", "Electrons between the atoms, as in an electride, count as an atom's unless the density has a maximum there."], "structure": {"cell": {"a": 11.04, "b": 4.861, "c": 8.662, "beta": 122.63}, "sites": [["La", "4i", 0.0802, 0, 0.353], ["La", "4i", 0.3205, 0, 0.9338], ["Ru", "2a", 0, 0, 0], ["Zn", "4i", 0.3733, 0, 0.3418]], "relaxed_in": "r²SCAN", "starting_structure": "a calculated one from the Alexandria database"}, "values": {"mean_charges_e": {"La": 1.0, "Ru": -1.76, "Zn": -1.12}, "mean_basin_volumes_Å3": {"La": 27.3, "Ru": 29.0, "Zn": 28.7}}, "ground_state": {"method": "r²SCAN", "program": "our DFT code", "energy_above_hull_meV_per_atom": 50, "magnetic_order": "none"}, "run_times": {"this_property": ["Our DFT code, r²SCAN single point with Bader charges (7 atoms, 480 k-points): 15 s on 16 vCPUs (AMD EPYC)."]}}